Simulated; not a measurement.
{"material": "amorphous Sb₁₇Ga₁₅S₆₈", "family": "chalcogenide glasses", "design": {"Ge": 0, "As": 0, "Sb": 17, "Si": 0, "Ga": 15, "chalcogens": {"S": 100}}, "nominal_atomic_percent": {"Sb": 17, "Ga": 15, "S": 68.0}, "method": "One small cell of this glass, which a learned potential quenched from the melt. r²SCAN-D3 in the DFT code relaxed the atoms without spin, in a cell whose volume the potential had set, and HSE06 was run on the result. A gap lies between a cell's highest filled and lowest empty levels at Γ. The gap without tail states leaves about four orbitals per hundred atoms out of each band. The formation energy is from the elements' crystals, with no correction. The quench is many orders of magnitude faster than any real melt's, and the glass has no hydrogen or pores, so a deposited film may be denser or lighter. This composition may crystallise or unmix when it is really melted. In tests r²SCAN-D3 lowered the potential's resting cells by 20 to 75 meV/atom, so the potential's structures are approximate. No glass with Sb and without Ge was compared with measurements. In such selenides this potential has given Sb four Se at 2.72 Å, where measured Ge–Ga–Sb–Se glasses have three at 2.58 Å, so this network may be its artefact.", "check_against_measurements": "None of these values has been checked against measurements.", "atoms_in_the_cell": {"Ga": 13, "S": 55, "Sb": 13}, "shows_crystalline_order": false, "formation_energy_ev_per_atom": -0.313, "relaxation": {"converged": true, "steps": 13, "energy_change_ev": -2.672, "largest_force_left_ev_per_angstrom": 0.048}, "structure_from_the_learned_potential": {"cubic_cell_side_angstrom": 12.716, "positions_angstrom": {"Ga": [[12.483, 9.572, 4.415], [12.259, 10.213, 1.114], [7.687, 12.645, 9.566], [6.823, 12.016, 3.81], [7.766, 7.193, 7.39], [4.346, 1.347, 1.824], [8.093, 1.666, 1.31], [8.938, 2.011, 4.444], [1.716, 6.674, 11.283], [10.887, 6.977, 9.11], [10.41, 0.862, 11.061], [2.915, 9.443, 0.281], [7.473, 7.209, 0.191]], "S": [[1.895, 5.648, 0.656], [5.602, 8.021, 7.482], [12.123, 9.788, 7.836], [11.654, 1.616, 9.319], [9.432, 11.53, 10.584], [1.908, 9.056, 5.111], [7.082, 11.228, 7.837], [10.563, 2.463, 6.001], [7.798, 3.971, 3.98], [12.485, 7.792, 7.643], [7.645, 4.87, 7.204], [8.307, 1.764, 8.342], [9.095, 6.099, 11.69], [11.547, 7.571, 3.769], [3.48, 4.92, 6.87], [12.695, 11.539, 11.969], [5.649, 5.965, 12.225], [1.091, 8.626, 1.287], [0.682, 0.784, 6.618], [2.101, 4.915, 9.888], [11.917, 4.393, 2.845], [8.966, 8.138, 9.065], [2.548, 1.451, 9.743], [8.689, 7.732, 5.391], [5.74, 0.039, 10.716], [8.185, 6.986, 2.335], [4.591, 2.207, 3.917], [2.514, 0.028, 1.433], [5.386, 3.376, 9.596], [11.913, 0.531, 0.053], [12.203, 7.468, 11.076], [6.304, 0.096, 1.629], [9.759, 1.014, 2.597], [0.358, 5.009, 6.071], [3.125, 8.413, 10.993], [11.149, 10.395, 6.167], [7.398, 0.691, 5.427], [12.243, 11.337, 3.034], [4.372, 2.84, 0.144], [8.624, 2.079, 11.879], [8.421, 10.423, 3.347], [3.63, 10.767, 8.581], [4.304, 8.998, 2.043], [3.229, 11.691, 12.535], [10.82, 4.742, 8.69], [7.017, 9.438, 12.392], [11.689, 3.964, 11.833], [7.33, 3.77, 1.976], [10.374, 9.153, 0.542], [2.58, 0.512, 5.881], [5.186, 10.807, 4.983], [2.656, 2.145, 4.594], [4.533, 6.56, 4.174], [5.033, 5.259, 5.593], [0.395, 2.875, 2.272]], "Sb": [[10.578, 4.862, 6.231], [11.179, 6.093, 0.224], [4.478, 0.358, 8.622], [4.765, 4.864, 1.477], [0.766, 6.148, 3.967], [0.717, 12.703, 9.022], [7.845, 3.845, 9.466], [1.221, 3.39, 12.62], [4.355, 5.548, 9.154], [8.731, 10.924, 0.572], [5.79, 9.73, 9.232], [3.196, 10.516, 3.604], [6.929, 8.414, 3.845]]}}, "structure_relaxed_by_dft": {"cubic_cell_side_angstrom": 12.716, "positions_angstrom": {"Ga": [[12.582, 9.514, 4.632], [12.211, 10.088, 1.525], [7.79, 12.618, 9.445], [6.793, 12.075, 3.833], [7.722, 7.227, 7.48], [4.366, 1.465, 1.82], [8.121, 1.688, 1.344], [9.083, 1.913, 4.544], [1.827, 6.744, 11.025], [11.03, 6.662, 9.179], [10.454, 0.751, 11.183], [2.827, 9.339, 0.332], [7.428, 7.287, 0.199]], "S": [[1.982, 5.614, 0.395], [5.62, 8.103, 7.439], [11.122, 9.484, 7.963], [11.9, 1.485, 9.594], [9.487, 11.488, 10.544], [2.01, 9.067, 5.29], [7.293, 11.201, 7.684], [10.851, 2.295, 5.868], [8.075, 3.981, 3.971], [12.247, 7.847, 7.531], [7.42, 4.963, 7.342], [8.481, 1.745, 8.354], [8.999, 6.026, 11.827], [11.579, 7.616, 3.948], [3.635, 5.185, 6.575], [0.214, 11.526, 12.361], [5.542, 6.172, 12.087], [1.104, 8.545, 1.487], [0.607, 12.689, 6.449], [2.187, 5.179, 9.476], [12.011, 4.477, 2.819], [9.138, 8.004, 9.132], [2.52, 1.467, 9.332], [8.712, 7.771, 5.523], [5.822, 12.647, 10.586], [8.16, 7.021, 2.286], [4.279, 2.191, 4.031], [2.431, 0.105, 1.765], [5.307, 3.217, 9.509], [11.842, 0.374, 0.34], [12.283, 7.423, 10.964], [6.248, 0.187, 1.709], [9.749, 0.965, 2.632], [0.436, 5.115, 6.203], [3.028, 8.655, 10.957], [11.117, 10.561, 6.308], [7.305, 0.836, 5.444], [12.291, 11.333, 3.346], [4.433, 2.844, 0.073], [8.676, 1.99, 11.916], [8.363, 10.518, 3.244], [3.633, 10.947, 8.307], [4.485, 9.567, 1.846], [2.393, 11.921, 12.651], [10.84, 4.513, 8.69], [6.886, 9.408, 12.303], [11.587, 4.04, 12.026], [7.224, 3.686, 2.178], [10.449, 9.337, 0.38], [2.47, 0.036, 5.764], [5.219, 10.814, 4.977], [2.469, 1.973, 4.875], [4.858, 6.834, 4.032], [5.138, 5.276, 5.205], [0.602, 2.98, 2.335]], "Sb": [[10.705, 4.673, 6.207], [11.15, 6.291, 0.264], [4.645, 0.514, 8.479], [4.449, 5.027, 1.167], [0.794, 6.13, 3.99], [0.826, 12.49, 9.121], [7.791, 3.755, 9.501], [1.081, 3.306, 12.596], [4.568, 5.481, 8.919], [8.628, 10.931, 0.367], [5.724, 9.925, 9.049], [3.181, 10.535, 3.722], [7.107, 8.477, 3.896]]}}, "run_times": ["a learned potential's quench at 0.5 K/ps in LAMMPS, 4 melts to a run, 4 runs (400 atoms): 7,440 to 7,480 s each on 4 vCPUs (AMD EPYC).", "a learned potential's quench of 6 small cells in LAMMPS (81 atoms): 302 s on 4 vCPUs (AMD EPYC).", "r²SCAN-D3 relaxation, 6 runs (81 atoms): 121 to 287 s each on 16 vCPUs (AMD EPYC, Intel Xeon).", "r²SCAN-D3 single point, 6 runs (81 atoms): 6 to 24 s each on 16 vCPUs (AMD EPYC, Intel Xeon).", "HSE06 single point, 6 runs (81 atoms): 19 to 46 s each on 16 vCPUs (AMD EPYC, Intel Xeon)."]}